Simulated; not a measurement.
{"formula": "Ta2Nb5V", "space_group": "I4/mmm", "property": "plasma frequency and Fermi velocity", "method": {"name": "r²SCAN", "program": "The DFT code and BoltzTraP2 26.3.1", "known_error": "In our tests on 28 metals, its plasma frequencies missed the measured ones by 13% in the median and were mostly too high, most of all in the magnets Fe and FeSn, at 1.7 and 2.6 times the measured."}, "notes": ["BoltzTraP2 interpolated the bands from 14105 irreducible k-points. The sums over the Fermi surface are at 300 K, without spin–orbit coupling. The plasma frequency is Drude's, unscreened. All electrons are taken to have one mean free path λ, which isn't calculated. Correlations that make electrons heavier are left out.", "These are the figures of the magnetic order that is given, and can change much with that order.", "The remaining notes are on the crystal's structure and ground state.", "r²SCAN can give a metal moments that are too large, or that the real one lacks, and can choose the wrong order."], "structure": {"cell": {"a": 4.631, "c": 13.145}, "sites": [["Ta", "4e", 0, 0, 0.2503], ["Nb", "2a", 0, 0, 0], ["Nb", "8g", 0, 0.5, 0.1227], ["V", "2b", 0, 0, 0.5]], "relaxed_in": "r²SCAN", "starting_structure": "a calculated one from the Alexandria database"}, "values": {"plasma_frequency_eV": 4.7, "rms_fermi_velocity_1e5_m_per_s": 3.43, "resistivity_times_mean_free_path_1e-16_ohm_m2": 8.62, "lowest_plasma_frequency_eV": 4.47, "highest_plasma_frequency_eV": 5.14, "resistivity_times_mean_free_path_along_best_axis_1e-16_ohm_m2": 7.51, "resistivity_times_mean_free_path_along_worst_axis_1e-16_ohm_m2": 9.31}, "ground_state": {"method": "r²SCAN", "program": "dft", "energy_above_hull_meV_per_atom": 49, "magnetic_order": "antiferromagnetic"}, "notes_on_the_results": {"notes": ["The plasma frequency is 4.47 eV in the ab plane and 5.14 along c, with a root mean square of 4.70. On their own k-mesh, these sums have 1.27 states per eV and atom at the Fermi level.", "The resistivity times λ is 9.31 × 10⁻¹⁶ Ω m² in the ab plane and 7.51 along c, with a harmonic mean of 8.62."]}, "run_times": {"this_property": ["r²SCAN single point with band energies, 55 runs (16 atoms, 392 k-points, spin-polarised): from 48 s (bands at 419 k-points) to 7.3 min (bands at 455 k-points) on 16 vCPUs, summing to 1.9 h.", "BoltzTraP2, band interpolation and Boltzmann transport, 4 runs (16 atoms, 30 bands): from 4 s (86 irreducible k-points) to 12 s (1,598 irreducible k-points) on 4 vCPUs (AMD EPYC), summing to 25 s.", "BoltzTraP2, band interpolation and Boltzmann transport, 2 runs (16 atoms, 30 bands): 66 s (4,606 irreducible k-points) and 11 min (14,105 irreducible k-points) on 32 vCPUs (Intel Xeon).", "Together these used 36 vCPU-hours."]}}